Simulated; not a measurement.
{"material": "amorphous SiO₂/largely crystalline HfO₂ with an oxide layer of 50% Pr and 50% Ti, at 3.6×10¹⁴ cations/cm²", "family": "thinner and thicker dipole layers between amorphous silica and largely crystalline hafnia", "design": {"dopant": "Pr", "codopant": "Ti", "share": 50, "cations": 4}, "added_cations_1e14_per_cm2": {"Pr": 1.81, "Ti": 1.81}, "method": "Learned potentials made this structure. NEP89 quenched the two films, and PET-MAD relaxed them, and then, with every mass set to 25 u, melted the middle of the stack at 5000 K, held it at 3200 K for 4.5 ps, cooled it to 1400 K in 9 ps and then to 100 K, and relaxed it. r²SCAN in our DFT code at 500 eV (PAW, Γ point, dipole correction) then relaxed it for up to 12 steps, towards 0.12 eV/Å. Atoms tagged 0 stayed where the potentials put them, and those tagged 2 moved as one body. The undoped stacks' and crystalline oxides' values were calculated beforehand in our DFT code, with the same PAW files. A threshold shift is the vacuum step of a blank, which is the same stack with a layer of HfO₂, less this stack's. The learned potential is poor for open 4f shells, so it melted La in place of Pr, and only the DFT relaxation tells the two apart. There Pr is trivalent, with its 4f electrons held in the core, so their levels are left out of the gap. The blank's layer has as many cations as this one. What HSE06 adds to the blank is taken from a blank with eight. No cell was tested for whether bonds still join the silica to the hafnia.", "check_against_measurements": "At this dose the method failed its check. With La, Al and Y, mean shifts from the blank were 0.165 V off, where predicting no shift gives 0.166, though the three came out in the measured order. From the stack with no layer, which wasn't the check's zero, they were 0.05 V off. The measured values were interpolated or scaled from other doses, and the other elements and quantities are unchecked at this one. No measured shift was compared for Pr. Measured with Ti alone, in other stacks: about +0.25 V for 1 nm of its oxide (Maeng et al., Applied Physics Letters 96, 082905, 2010).", "limits": "There is no silicon channel, gate metal or fixed charge, and the layer was put at the interface by hand. The potentials have no explicit long-range electrostatics. PET-MAD's energies favour large dipoles more than r²SCAN's do, so it probably exaggerates differences between layers. The slab's free faces can set its gap. The melt's height is fixed by an assumed volume for each oxide, which the added thickness mostly repeats.", "note": "This is one small glass. Its step scatters from glass to glass by 0.6 to 1.2 V, depending on the layer, so only the mean of many is a prediction. A state's shares are as our DFT code divides it among the atoms, and another division would give other shares.", "caution": "Some of these results are doubtful; see the notes after them.", "zero_of_the_shifts": "The blank only adds HfO₂ to HfO₂, which should shift nothing, yet its vacuum step lies 0.21 ± 0.05 V from that of the stack with no layer, for an unknown cause. So the zero of these shifts is unsure by about that much, and those from the blank were mostly more negative than the measured ones.", "threshold_shift_of_all_cells_V": {"mean": -0.266, "standard_error": 0.067, "cells": 128, "mean_from_the_stack_with_no_layer": -0.053}, "r2SCAN": {"vacuum_step_hafnia_less_silica_eV": -0.977, "slab_gap_eV": 3.433, "highest_filled_state_shares": {"O": 0.95, "Si": 0.0, "Hf": 0.05, "Pr": 0.0, "Ti": 0.0}, "lowest_empty_state_shares": {"O": 0.22, "Si": 0.0, "Hf": 0.07, "Pr": 0.01, "Ti": 0.69}, "threshold_shift_V": 0.291, "largest_force_left_eV_per_angstrom": 0.101, "dopants": {"Pr": {"effective_coordination_number": 4.65, "oxygen_bond_angstrom": 2.398, "share_of_its_oxygens_on_Si": 0.45, "share_of_its_oxygens_on_Hf": 0.73}, "Ti": {"effective_coordination_number": 3.99, "oxygen_bond_angstrom": 1.841, "share_of_its_oxygens_on_Si": 0.38, "share_of_its_oxygens_on_Hf": 0.62}}, "Si_O_Si_bridges": 40, "oxygens_on_one_Si": 16, "O_O_bonds": 0}, "structure_from_the_learned_potentials": {"cell_angstrom": [10.5, 10.5, 28.0], "elements": "O O O Si O Si Si Si O O O O O O Si O Si Si O O O O O O Si O Si O O Si Si Si O Si O O O Si Si O O O O O O O O Si O O O Si O Si O O O O O O Si O Si O Si O Si O Si O Si O O O O O O O Hf O O O O O O Hf Hf Hf O Hf O Hf O O Hf O O O O O O O O O O Hf O O Hf O O O O Hf O Hf Hf O O O O Hf O Hf O O Hf O O O Hf Hf O O Hf Hf Hf Hf O Hf Hf O O Hf Pr Pr O O O O O Ti O Ti O", "tags": "10100011111111100111100011000101010111110011101110101110000000100111000011211211212212221111122212121121122211221111222221211221111121222221222111111111111", "positions_angstrom": [[0.162, 3.75, 15.433], [4.009, 0.845, 5.791], [2.586, 1.383, 11.837], [4.506, 9.771, 5.906], [3.148, 3.468, 6.258], [2.521, 4.906, 6.855], [3.149, 5.708, 11.787], [8.378, 3.052, 8.99], [3.924, 2.166, 17.923], [6.115, 5.551, 14.601], [9.029, 4.086, 13.002], [9.253, 10.336, 12.347], [0.517, 7.869, 10.234], [6.269, 3.696, 16.639], [4.795, 0.784, 17.675], [4.399, 2.02, 8.151], [7.486, 9.611, 6.097], [5.389, 2.995, 9.123], [6.852, 1.966, 13.188], [2.914, 4.111, 11.53], [7.405, 0.804, 10.838], [7.993, 0.663, 5.956], [10.472, 0.589, 6.341], [8.596, 8.468, 5.683], [6.277, 1.596, 11.729], [4.418, 7.454, 15.357], [9.773, 7.464, 6.239], [3.448, 8.718, 5.195], [9.188, 4.302, 8.368], [2.065, 2.878, 12.178], [3.411, 1.947, 6.854], [6.74, 5.12, 16.008], [0.634, 7.739, 5.35], [9.695, 4.027, 11.557], [2.069, 1.305, 7.512], [5.17, 0.427, 12.182], [6.865, 8.997, 11.89], [8.156, 9.907, 11.25], [0.289, 6.842, 11.481], [6.856, 2.841, 8.522], [2.666, 6.396, 6.147], [0.243, 10.16, 8.736], [8.745, 9.078, 9.973], [5.445, 4.646, 9.239], [9.916, 7.52, 12.643], [9.349, 5.873, 6.166], [5.494, 9.748, 9.836], [5.359, 9.465, 11.411], [3.983, 8.865, 12.004], [8.902, 1.745, 8.234], [5.432, 2.52, 10.693], [9.834, 4.478, 6.88], [3.897, 6.365, 10.504], [4.506, 5.956, 14.642], [8.652, 3.232, 10.568], [1.863, 9.152, 7.035], [10.144, 7.732, 7.816], [6.03, 9.548, 5.324], [9.42, 3.087, 6.075], [0.948, 4.583, 7.029], [9.185, 1.55, 6.634], [3.348, 5.159, 8.212], [4.589, 5.999, 9.094], [7.209, 9.273, 7.66], [2.166, 7.961, 5.921], [4.028, 5.935, 13.118], [10.134, 8.704, 9.166], [6.009, 1.163, 16.661], [1.078, 0.036, 7.396], [4.611, 9.432, 7.504], [5.838, 8.989, 8.458], [5.655, 7.423, 8.847], [1.65, 1.732, 16.562], [0.546, 8.398, 15.458], [1.688, 4.25, 22.753], [5.674, 0.557, 19.056], [8.954, 9.565, 17.311], [4.127, 0.741, 22.803], [9.94, 0.789, 17.451], [8.295, 4.322, 18.646], [1.723, 2.504, 20.796], [0.508, 3.036, 11.727], [1.687, 0.75, 22.749], [6.94, 7.745, 22.754], [0.505, 1.258, 19.063], [5.565, 4.244, 21.28], [0.316, 4.247, 21.277], [8.233, 5.993, 22.377], [0.45, 4.14, 19.026], [7.184, 2.584, 18.329], [5.939, 6.082, 17.155], [1.736, 5.827, 18.731], [5.826, 7.767, 19.127], [4.13, 4.243, 22.804], [5.564, 0.742, 21.281], [9.378, 0.746, 22.805], [8.482, 7.552, 18.599], [1.725, 9.495, 20.795], [3.513, 0.096, 14.519], [9.38, 4.245, 22.803], [1.01, 9.797, 17.437], [8.298, 5.418, 16.203], [9.696, 2.498, 20.987], [2.158, 4.142, 17.211], [3.801, 4.794, 15.556], [8.231, 9.493, 22.379], [9.701, 9.498, 20.99], [4.448, 2.493, 20.99], [9.87, 9.069, 13.86], [3.486, 6.447, 17.936], [6.975, 5.996, 20.794], [9.699, 5.996, 20.984], [0.77, 7.6, 19.142], [4.693, 7.992, 17.306], [8.088, 9.338, 14.615], [9.775, 4.423, 17.17], [8.23, 2.495, 22.38], [4.45, 9.492, 20.987], [6.976, 9.49, 20.796], [6.939, 4.247, 22.75], [1.689, 7.744, 22.747], [4.314, 4.465, 17.662], [1.726, 5.992, 20.791], [10.36, 8.112, 17.421], [6.382, 8.992, 16.955], [4.45, 5.993, 20.987], [0.314, 0.749, 21.28], [8.226, 0.882, 18.75], [3.131, 4.263, 19.333], [5.804, 4.218, 19.11], [7.376, 9.444, 18.636], [1.998, 2.616, 18.711], [9.381, 7.743, 22.8], [10.347, 0.513, 15.228], [0.316, 7.744, 21.275], [5.568, 7.742, 21.28], [2.98, 5.992, 22.376], [2.98, 2.495, 22.378], [4.13, 7.742, 22.804], [7.217, 6.061, 18.814], [2.981, 9.492, 22.378], [6.973, 2.494, 20.797], [6.936, 0.744, 22.75], [1.688, 10.214, 15.576], [6.102, 10.118, 14.801], [8.965, 2.234, 14.125], [8.852, 2.499, 16.879], [1.752, 6.455, 12.049], [10.109, 5.464, 10.942], [2.204, 2.982, 13.8], [1.396, 9.791, 13.431], [1.88, 3.318, 15.547], [0.343, 6.111, 17.163], [2.992, 10.346, 12.789], [3.911, 9.949, 17.242]]}, "structure_after_r2SCAN": {"cell_angstrom": [10.5, 10.5, 28.0], "elements": "O O O Si O Si Si Si O O O O O O Si O Si Si O O O O O O Si O Si O O Si Si Si O Si O O O Si Si O O O O O O O O Si O O O Si O Si O O O O O O Si O Si O Si O Si O Si O Si O O O O O O O Hf O O O O O O Hf Hf Hf O Hf O Hf O O Hf O O O O O O O O O O Hf O O Hf O O O O Hf O Hf Hf O O O O Hf O Hf O O Hf O O O Hf Hf O O Hf Hf Hf Hf O Hf Hf O O Hf Pr Pr O O O O O Ti O Ti O", "tags": "10100011111111100111100011000101010111110011101110101110000000100111000011211211212212221111122212121121122211221111222221211221111121222221222111111111111", "positions_angstrom": [[0.311, 3.651, 15.244], [4.009, 0.845, 5.791], [2.629, 1.351, 11.598], [4.506, 9.771, 5.906], [3.148, 3.468, 6.258], [2.521, 4.906, 6.855], [3.119, 5.689, 11.681], [8.364, 3.056, 8.971], [4.07, 2.099, 17.735], [6.241, 5.549, 14.374], [9.118, 4.028, 12.967], [9.364, 10.396, 12.242], [0.549, 7.848, 10.208], [6.43, 3.663, 16.394], [4.93, 0.723, 17.507], [4.399, 2.02, 8.151], [7.486, 9.611, 6.097], [5.395, 3.01, 9.108], [6.912, 1.891, 13.175], [2.92, 4.103, 11.339], [7.454, 0.817, 10.787], [7.993, 0.663, 5.956], [10.472, 0.589, 6.341], [8.596, 8.468, 5.683], [6.339, 1.601, 11.693], [4.511, 7.398, 15.166], [9.773, 7.464, 6.239], [3.448, 8.718, 5.195], [9.188, 4.302, 8.368], [2.106, 2.839, 11.975], [3.411, 1.947, 6.854], [6.887, 5.093, 15.766], [0.634, 7.739, 5.35], [9.715, 4.003, 11.502], [2.069, 1.305, 7.512], [5.224, 0.433, 12.125], [6.937, 9.029, 11.866], [8.221, 9.934, 11.204], [0.274, 6.816, 11.444], [6.849, 2.884, 8.46], [2.666, 6.396, 6.147], [0.243, 10.16, 8.736], [8.764, 9.06, 9.947], [5.428, 4.658, 9.26], [9.89, 7.536, 12.571], [9.349, 5.873, 6.166], [5.537, 9.78, 9.812], [5.431, 9.465, 11.376], [4.068, 8.843, 11.958], [8.902, 1.745, 8.234], [5.497, 2.541, 10.68], [9.834, 4.478, 6.88], [3.817, 6.43, 10.424], [4.626, 5.907, 14.447], [8.621, 3.229, 10.549], [1.863, 9.152, 7.035], [10.144, 7.732, 7.816], [6.03, 9.548, 5.324], [9.42, 3.087, 6.075], [0.948, 4.583, 7.029], [9.185, 1.55, 6.634], [3.348, 5.159, 8.212], [4.58, 6.012, 9.076], [7.209, 9.273, 7.66], [2.166, 7.961, 5.921], [4.073, 5.88, 12.957], [10.158, 8.695, 9.159], [6.155, 1.147, 16.517], [1.078, 0.036, 7.396], [4.611, 9.432, 7.504], [5.838, 8.989, 8.458], [5.655, 7.423, 8.847], [1.804, 1.66, 16.381], [0.644, 8.339, 15.288], [1.851, 4.169, 22.541], [5.791, 0.441, 18.871], [9.109, 9.483, 17.15], [4.29, 0.66, 22.591], [10.07, 0.716, 17.275], [8.457, 4.257, 18.414], [1.886, 2.422, 20.584], [0.538, 3.008, 11.569], [1.85, 0.669, 22.537], [7.102, 7.664, 22.542], [0.654, 1.178, 18.865], [5.727, 4.163, 21.068], [0.479, 4.166, 21.065], [8.396, 5.912, 22.165], [0.605, 4.063, 18.804], [7.33, 2.537, 18.085], [6.092, 6.037, 16.927], [1.902, 5.75, 18.521], [5.984, 7.69, 18.909], [4.292, 4.162, 22.592], [5.727, 0.661, 21.069], [9.54, 0.665, 22.593], [8.629, 7.459, 18.394], [1.888, 9.414, 20.583], [3.586, 0.121, 14.339], [9.543, 4.164, 22.591], [1.16, 9.716, 17.275], [8.45, 5.377, 15.967], [9.859, 2.417, 20.775], [2.317, 4.083, 16.997], [3.966, 4.723, 15.359], [8.394, 9.412, 22.167], [9.864, 9.417, 20.778], [4.61, 2.412, 20.778], [9.933, 9.097, 13.775], [3.649, 6.378, 17.736], [7.137, 5.914, 20.582], [9.862, 5.914, 20.772], [0.932, 7.519, 18.949], [4.842, 7.923, 17.098], [8.19, 9.569, 14.479], [9.917, 4.376, 16.933], [8.392, 2.414, 22.168], [4.612, 9.411, 20.775], [7.138, 9.408, 20.584], [7.102, 4.166, 22.538], [1.852, 7.663, 22.535], [4.464, 4.406, 17.438], [1.888, 5.911, 20.579], [10.506, 8.028, 17.255], [6.508, 8.947, 16.735], [4.612, 5.912, 20.775], [0.476, 0.668, 21.068], [8.338, 0.826, 18.527], [3.285, 4.19, 19.121], [5.964, 4.152, 18.885], [7.511, 9.363, 18.423], [2.139, 2.553, 18.508], [9.544, 7.662, 22.588], [10.498, 0.453, 15.091], [0.479, 7.663, 21.063], [5.73, 7.661, 21.068], [3.143, 5.911, 22.164], [3.142, 2.413, 22.166], [4.292, 7.661, 22.592], [7.356, 5.979, 18.602], [3.144, 9.41, 22.166], [7.136, 2.412, 20.585], [7.099, 0.663, 22.538], [1.831, 10.135, 15.431], [6.101, 10.21, 14.646], [9.086, 2.097, 14.018], [8.989, 2.427, 16.646], [1.72, 6.39, 12.039], [10.078, 5.457, 10.894], [2.306, 2.898, 13.594], [1.475, 9.77, 13.272], [2.026, 3.23, 15.353], [0.503, 6.04, 16.958], [3.04, 10.346, 12.619], [4.061, 9.906, 17.007]]}, "notes_on_the_results": {"known_limit": "Where our DFT code holds a lanthanide's 4f shell in the core, it uses pslibrary's PAW files with an added f projector. That projector was set by agreement with VASP, so a repeat in VASP isn't wholly independent. "}, "run_times": ["melt and quench of 2 cells with the learned potential PET-MAD, 64 runs (155 atoms): 2,982 to 7,378 s each on 4 vCPUs (AMD EPYC, Intel Xeon).", "r²SCAN relaxation in our DFT code, 128 runs (155 atoms): 131 to 1,157 s each on 16 vCPUs (AMD EPYC, Intel Xeon).", "HSE06 single point in our DFT code, 4 runs (155 atoms): 582 to 663 s each on 16 vCPUs (AMD EPYC)."]}